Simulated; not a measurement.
{"formula": "BaPdTeO6", "space_group": "P312", "property": "point defect", "of": {"defect": "N on O's site"}, "method": {"name": "HSE06 supercell at one k-point, with the atoms held where r²SCAN left them after a search in PBEsol, and corrected for its size", "program": "VASP 6.6.1, with our DFT code for the band gap and the permittivities, and pydefect 0.10.1 for the correction"}, "notes": ["Charges from +1 to −1 were calculated, in a supercell of 72 atoms whose images lie 10.4 Å apart. There, at one mean-value k-point, away from Γ, VASP relaxed eight defect structures with PBEsol, and then, with r²SCAN, the best at each charge that the defect held. A relaxation stops, often at its first step in the second functional, once it is predicted to gain under 4 meV more in the first or 8 meV in the second, and that gain is counted. One that runs out of steps may have up to 50 meV left. The size correction (after Kumagai and Oba) uses a static permittivity of 7.7 to 11.4 by axis.", "Only the nearest neighbours are listed, so longer bonds may be left out.", "The remaining notes are on the crystal's structure and ground state.", "In our tests on compounds of Rh, Ir, Pd, Pt or Au with oxygen or a halogen, the gap in r²SCAN was typically 30 to 50% narrower than HSE06's, which may itself be too wide."], "caution": "Some of these results are doubtful; see the notes after them.", "values": {"host_band_gap_eV": 3.32, "stable_charges": [0, -1], "transition_levels": [{"charges": "0/-1", "above_valence_band_eV": 2.55, "below_conduction_band_eV": 0.77}]}, "structure": {"cell": {"a": 5.22, "c": 5.841}, "sites": [["Ba", "1a", 0, 0, 0], ["Pd", "1d", "1/3", "2/3", 0.5], ["Te", "1f", "2/3", "1/3", 0.5], ["O", "6l", 0.3798, 0.0095, 0.6873]], "relaxed_in": "r²SCAN", "starting_structure": "a calculated one from the Alexandria database"}, "ground_state": {"method": "r²SCAN", "program": "our DFT code", "energy_above_hull_meV_per_atom": 0, "magnetic_order": "none"}, "notes_on_the_results": {"notes": ["VASP then ran HSE06 on four of the defect's structures and on the perfect cell, with the atoms held. Those are the states that were stable in r²SCAN or might become so, and the hybrid hasn't tested any other charge. The valence-band top is the perfect cell's highest level, moved by r²SCAN's step from its k-point to the true top, and the gap of 3.3 eV is HSE06's by our DFT code. These values leave out spin–orbit coupling, which narrows the ground state's gap by 0.05 eV.", "As the Fermi level rises through the gap, the defect's charge goes from 0 to −1. (0/−1) lies 2.55 eV above the valence-band top and 0.77 eV below the conduction-band bottom. No positive state was found to be stable in the gap (though the crossing (+1/0) lies only 0.20 eV inside the valence band).", "Counting from the valence-band top, the study from r²SCAN's energies, in the same gap, has (+1/0) at 0.48 eV; (0/−1) at 2.56 eV.", "At a charge of −1, it has 1 Te at 1.95 Å, 1 Pd at 1.98 Å and 1 Ba at 2.64 Å, where O had 1 Te at 1.94 Å, 1 Pd at 2.01 Å and 1 Ba at 2.68 Å. At a charge of 0, with one unpaired electron and 81% of the atoms' spin on one N, it has 1 Pd at 1.93 Å, 1 Te at 2.06 Å and 1 Ba at 2.79 Å, where O had 1 Te at 1.94 Å, 1 Pd at 2.01 Å and 1 Ba at 2.68 Å.", "At a charge of +1, HSE06 leaves a force of 1.3 eV/Å, net of any in the perfect cell, on an atom of a localised state that misses being stable by 0.20 eV, so that state might gain up to some tenths of an eV by relaxing.", "In the study in r²SCAN, the last electron at a charge of −1 is bound hardly more deeply, if at all, than one that traps itself in the perfect crystal, which gains 0.69 eV with its self-interaction avoided. So it may belong or pass to the host, and that charge may not be stable. In such a compound of Pd, HSE06's gap may be too wide as well as too narrow, and the levels' depths err with it."], "on_the_method": {"known_error": "Only two deep acceptors' levels were checked, which were 0.06 and 0.13 eV deeper than measured."}}, "run_times": {"this_property": ["Our DFT code, r²SCAN single point (9 atoms, 81 k-points): 12 s on 4 vCPUs (Intel Xeon).", "Our DFT code, HSE06 single point with band energies (9 atoms, 81 k-points, bands at 1 k-point): 19 s on 16 vCPUs (AMD EPYC).", "Our DFT code, r²SCAN single point with band energies (9 atoms, 180 k-points, bands at 4 k-points): 16 s on 4 vCPUs (Intel Xeon).", "Our DFT code, r²SCAN DFPT Γ-point phonons, permittivity and Born charges with their ground state (9 atoms, 5×5×5 k-mesh, further k-points of its own for the field's response): 25 s on 16 vCPUs (AMD EPYC).", "pydefect, finite-size charge corrections, 19 runs: 2 to 3 s each on 4 vCPUs, summing to 40 s.", "Its runs, timed or not, include those on the perfect crystal, and the semilocal search for the defect's structures."]}}